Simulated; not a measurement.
{"formula": "PuBr5Cl", "space_group": "Cm", "property": "magnetic ground state among collinear orders", "method": {"name": "r²SCAN+rVV10", "program": "dft", "known_error": "On compounds of Ce, Yb and the actinides in our tests, it told rightly whether a magnet has a net moment or is an antiferromagnet in 29 of 41, and gave moments to 30 of 43 that have no magnetic order."}, "notes": ["The moments are spins alone, and a site's is that within a sphere whose radius is about 0.4 of its atom's shortest bond.", "A label such as Pu1 counts that element's sites, in the structure's order.", "The values with spin–orbit coupling rest on a further run, with no atom moved and the spins started along c. All the others leave it out. A small change in an actinide's spin doesn't show that the coupling matters little.", "A partly filled 5f shell has several states in r²SCAN, and a calculation can end in one that is up to 0.1 eV per atom above the lowest, with another gap and another ranking of the magnetic orders. An order of the 5f electrons can distort a crystal far more here than it really does: in our tests it strained a cubic one by 3.5%.", "The moments on plutonium are the spins alone, without the orbital moment, which opposes the spin and is usually as large or larger. The real moments on plutonium, and their order, may be quite different, or they may vanish.", "The fillings of the 5f orbitals in these states weren't compared, so some of the difference between them may not be a coupling of the spins.", "r²SCAN+rVV10 can give a metal moments that are too large, or that the real one lacks, and can choose the wrong order."], "caution": "Some of these results are doubtful; see the notes after them.", "structure": {"cell": {"a": 13.298, "b": 5.283, "c": 14.062, "beta": 106.51}, "sites": [["Pu", "2a", 0, 0, 0], ["Pu", "2a", 0.3491, 0, 0.5237], ["Br", "2a", 0.0245, 0, 0.8092], ["Br", "2a", 0.1945, 0, 0.609], ["Br", "2a", 0.2032, 0, 0.0975], ["Br", "2a", 0.4903, 0, 0.4239], ["Br", "2a", 0.5163, 0, 0.7027], ["Br", "2a", 0.9406, 0, 0.164], ["Br", "4b", 0.2101, 0.2484, 0.3444], ["Br", "4b", 0.2971, 0.2525, 0.8831], ["Cl", "2a", 0.5425, 0, 0.9927], ["Cl", "2a", 0.8774, 0, 0.5607]], "relaxed_in": "r²SCAN+rVV10", "starting_structure": "a calculated one from the Alexandria database"}, "values": {"magnetic_order": "antiferromagnetic", "kind_of_order_is_decided_in_this_method": true, "net_moment_μB_per_formula_unit": 0.0, "site_moments_μB": {"Pu1": [3.96, -3.96], "Pu2": [3.99, -3.99], "Br3": [0.09, -0.09], "Br5": [0.37, -0.37], "Br4": [0.11, -0.11], "Br1": [0.39, -0.39], "Br6": [0.08, -0.08], "Br2": [0.1, -0.1], "Cl1": [0.04, -0.04], "Cl2": [0.05, -0.05]}, "with_spin_orbit": {"sizes_of_spin_moments_μB": {"Pu": 3.77, "Br": {"from": 0.03, "to": 0.37}}}, "without_it_on_the_same_k_points": {"sizes_of_spin_moments_μB": {"Pu": 3.98, "Br": {"from": 0.03, "to": 0.38}}}, "list_of_orders_from_another_structure_or_filling": [{"order": "parallel spins", "energy_meV_per_magnetic_atom": 0}, {"order": "spins opposed in all of the Pu–Pu pairs at 5.28 Å and half at 7.33 Å", "energy_meV_per_magnetic_atom": 0.6}, {"order": "the ground state's order (spins opposed in none of the Pu–Pu pairs at 5.28 Å and 1/4 at 7.33 Å)", "energy_meV_per_magnetic_atom": 1.4}, {"order": "spins opposed in none of the Pu–Pu pairs at 5.28 Å and half at 7.33 Å", "energy_meV_per_magnetic_atom": 2.4}]}, "ground_state": {"method": "r²SCAN+rVV10", "program": "dft", "energy_above_hull_meV_per_atom": 130}, "notes_on_the_results": {"notes": ["By their coarse meshes of k-points, the list's energies can be several meV off.", "The runs in the list of orders had another structure, spin state or filling of the orbitals than the ground state, so their energies don't measure the coupling of its spins.", "The crystal's relaxation began in space group Imm2 with 7 atoms in the primitive cell, and didn't keep that symmetry.", "Spins are parallel out to 7.15 Å, and opposed in all of the Pu1–Pu2 pairs at 7.51 Å and in all at 8.58 Å. The spins form (001) layers 6.4 to 7.1 Å apart, two up and two down. The pairs that Cl bridges at over 140° are Pu–Cl–Pu at 5.28 Å (154 to 157°), all parallel.", "This is the lowest state found from 14 collinear starts. The list's distances and energies, per Pu, are from rougher runs with fewer k-points, on one structure from earlier in the search, far from the final one. With the two compared states relaxed and with the full k-points, this state lies 59 meV per Pu below parallel spins. The list leaves out further states, from +3.8 up.", "This order ends lower than in the list, after a relaxation that strains the crystal by up to 3.0% and shifts atoms by up to 2.11 Å.", "Parallel spins gain 100 meV per Pu by a distortion that changes the crystal's symmetry, to which an opposed order led, and the comparison allows for that. Much of that gain may come from another filling of the f orbitals, and not from the atoms' moves.", "r²SCAN puts the filled 5f levels of plutonium too high and the empty ones too low, which can close a gap. Such salts are usually insulators, so the real crystal may well have a gap.", "Spin–orbit coupling takes the ground state's density of states at the Fermi level from 0.22 to 0.26 per eV per atom."]}}